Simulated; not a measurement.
{"formula": "C6H14F4N2O2Zr", "space_group": "P-1", "property": "relaxed structure and formation energy", "method": {"name": "r²SCAN+rVV10", "program": "dft", "known_error": "On molecular and organic crystals with hydrogen in our tests, none with a Hubbard U, it put 14 formation energies 0.1 eV per atom below their measured enthalpies, and made volumes 5% too small, on average. Its competing phases and elements may have used any of our builds. Put on one zero, their energies agreed within 0.13 meV per atom in nine of ten, but about one magnetic run in fifty ended in another state."}, "notes": ["The hull is built from a list of measured and predicted phases of these elements, in the same method. Most of those were relaxed by a learned potential and then loosely by DFT, which in a few left the potential's cell as it was.", "In our tests the cohesive energies of 22 transition metals missed by 0.4 eV per atom on average, and a compound carries its elements' errors in proportion.", "The formation energy leaves out zero-point energy, which matters with so much hydrogen.", "The cohesive energy is relative to free atoms, and not to free molecules.", "An organic compound can lie far above the hull and still keep, since its bonds change only over high barriers.", "The groups are judged by their atoms' distances, and leave out bonds to metals.", "A label such as N1 counts that element's sites, in the structure's order.", "Our list of phases has no other structure of this formula, so none was compared.", "In a crystal of molecules, the gap in r²SCAN+rVV10 was typically 35 to 45% narrower than by G₀W₀ in our tests."], "values": {"formation_energy_eV_per_atom": -0.97, "energy_above_hull_meV_per_atom": 140, "cohesive_energy_eV_per_atom": 4.55, "band_gap_eV": 5.02, "gap_is_direct": false, "least_direct_gap_eV": 5.05, "density_g_per_cm3": 2.06, "volume_Å3_per_atom": 8.73, "magnetic_order": "none", "covalent_groups_of_non_metals_per_formula_unit": {"C3H7NO": 2}, "dimensions_of_bonding": 0, "is_polar": false, "nearest_neighbours_Å": {"H–C": 1.08, "C–O": 1.25, "N–C": 1.32, "Zr–F": 1.98}, "neighbours": {"N1 and N2": "3 C at 1.32 to 1.45 Å", "H1, H2, H3, H4, H5, H6, H7, H8, H9, H10, H11, H12, H13 and H14": "1 C at 1.08 to 1.09 Å", "Zr": "5 F (3 at 1.98, 1 at 2.14 and 1 at 2.17 Å) and 2 O at 2.23 and 2.25 Å [ZrF₅O₂ pentagonal bipyramid]", "C1, C3, C4 and C5": "3 H at 1.08 to 1.09 Å and 1 N at 1.45 Å", "C2 and C6": "1 H at 1.09 Å, 1 O at 1.25 to 1.26 Å and 1 N at 1.32 Å (O–C–N 123°)", "O1 and O2": "1 C at 1.25 to 1.26 Å and 1 Zr at 2.23 to 2.25 Å (C–O–Zr 124 to 135°)", "F1, F2 and F4": "1 Zr at 1.98 Å", "F3": "2 Zr at 2.14 and 2.17 Å (114° apart)"}, "shortest_distances_of_other_pairs_Å": {"Zr–Zr": 3.62}, "lowest_mixture_of_other_formulas": [{"formula": "NH4F", "space_group": "P-43m", "share_of_atoms": 0.31, "formation_energy_eV_per_atom": -0.962, "structure_is_from": "our own calculations"}, {"formula": "NH4ZrF5·H2O", "space_group": "P2_1/c", "share_of_atoms": 0.241, "formation_energy_eV_per_atom": -2.134, "structure_is_from": "the Materials Project"}, {"formula": "CH4", "space_group": "I-43m", "share_of_atoms": 0.172, "formation_energy_eV_per_atom": -0.258, "structure_is_from": "the Materials Project"}, {"formula": "C", "share_of_atoms": 0.172}, {"formula": "H2O", "space_group": "R-3", "share_of_atoms": 0.052, "formation_energy_eV_per_atom": -1.067, "structure_is_from": "the Materials Project"}, {"formula": "ZrO2", "space_group": "P2_1/c", "share_of_atoms": 0.052, "formation_energy_eV_per_atom": -3.802, "structure_is_from": "the Materials Project"}], "energy_above_that_mixture_meV_per_atom": 140}, "structure": {"cell": {"a": 8.153, "b": 8.672, "c": 9.556, "alpha": 96.1, "beta": 114.39, "gamma": 117.7}, "sites": [["N", "2i", 0.0547, 0.4051, 0.3616], ["N", "2i", 0.2521, 0.0108, 0.2342], ["H", "2i", 0.0214, 0.165, 0.408], ["H", "2i", 0.0486, 0.547, 0.2035], ["H", "2i", 0.0183, 0.7015, 0.473], ["H", "2i", 0.0155, 0.8497, 0.2858], ["H", "2i", 0.0349, 0.0896, 0.1387], ["H", "2i", 0.2226, 0.8436, 0.6877], ["H", "2i", 0.2629, 0.8617, 0.3902], ["H", "2i", 0.257, 0.0579, 0.4551], ["H", "2i", 0.2503, 0.1848, 0.0985], ["H", "2i", 0.297, 0.6192, 0.5948], ["H", "2i", 0.3019, 0.2736, 0.2988], ["H", "2i", 0.3524, 0.6484, 0.4322], ["H", "2i", 0.3687, 0.4814, 0.521], ["H", "2i", 0.3617, 1.0032, 0.0777], ["Zr", "2i", 0.4454, 0.6464, 0.0964], ["C", "2i", 0.0495, 0.7543, 0.5961], ["C", "2i", 0.0486, 0.5791, 0.779], ["C", "2i", 0.1929, 0.9403, 0.3488], ["C", "2i", 0.2073, 0.148, 0.1891], ["C", "2i", 0.282, 0.5487, 0.484], ["C", "2i", 0.3299, 0.9451, 0.1668], ["O", "2i", 0.2452, 0.6987, 0.8871], ["O", "2i", 0.3687, 0.8258, 0.2037], ["F", "2i", 0.1619, 0.4212, 0.0325], ["F", "2i", 0.3073, 0.13, 0.8897], ["F", "2i", 0.3937, 0.4959, 0.8691], ["F", "2i", 0.413, 0.3067, 0.6643]], "relaxed_in": "r²SCAN+rVV10", "before_relaxation": {"source": "a measured one from the Crystallography Open Database", "space_group": "P-1", "cell": {"a": 8.369, "b": 8.899, "c": 9.501, "alpha": 96.4, "beta": 114.53, "gamma": 115.5}, "sites": [["N", "2i", 0.0499, 0.4011, 0.3536], ["N", "2i", 0.26, 0.0054, 0.2331], ["H", "2i", 0.013, 0.175, 0.393], ["H", "2i", 0.02, 0.509, 0.199], ["H", "2i", 0.022, 0.7134, 0.4939], ["H", "2i", 0.0421, 0.871, 0.2865], ["H", "2i", 0.0805, 0.1045, 0.14], ["H", "2i", 0.194, 0.823, 0.683], ["H", "2i", 0.239, 0.855, 0.376], ["H", "2i", 0.249, 0.0329, 0.441], ["H", "2i", 0.274, 0.181, 0.117], ["H", "2i", 0.2845, 0.596, 0.5703], ["H", "2i", 0.304, 0.2491, 0.2922], ["H", "2i", 0.3218, 0.617, 0.4213], ["H", "2i", 0.3451, 0.4735, 0.499], ["H", "2i", 0.369, 0.986, 0.102], ["Zr", "2i", 0.447, 0.645, 0.0966], ["C", "2i", 0.0464, 0.7533, 0.6042], ["C", "2i", 0.0552, 0.5816, 0.7825], ["C", "2i", 0.1919, 0.9351, 0.3435], ["C", "2i", 0.2266, 0.147, 0.192], ["C", "2i", 0.2687, 0.533, 0.4709], ["C", "2i", 0.336, 0.9386, 0.1686], ["O", "2i", 0.243, 0.6883, 0.8843], ["O", "2i", 0.3637, 0.8168, 0.201], ["F", "2i", 0.1887, 0.437, 0.0488], ["F", "2i", 0.3318, 0.1443, 0.8975], ["F", "2i", 0.3958, 0.4943, 0.8703], ["F", "2i", 0.4085, 0.3016, 0.6637]]}}, "measured": ["Measured at 230 K: a = 8.369 Å, b = 8.899 Å, c = 9.501 Å, α = 96.40°, β = 114.53° and γ = 115.50° (Errington and Ismail, Acta Crystallographica C, 1994; COD 2010118). The relaxed volume is 6.9% smaller. In the measured cell, the relaxed fractional coordinates put every atom but H within 0.19 Å of its measured place, and every H within 0.34 Å. A measured place of H is often rough, above all where it was found with X-rays, which hardly see H and put it too near the atom that it is bonded to."], "notes_on_the_results": {"notes": ["DFT reaches this structure both by itself and after a learned potential has taken the relaxation's first steps. No distortion of lower symmetry was looked for, except any that an order of spins or orbitals brings, so the crystal may be unstable against one.", "Its volume ends 7% smaller than in the measured structure from which it began. The calculation leaves out thermal and zero-point expansion.", "Through its 2 O and 5 F, Zr shares an edge with 1 Zr. That count leaves out N and C.", "The strongest bonds, judged by their lengths, form separate Zr₂C₁₂O₄N₄H₂₈F₈ groups, and the shortest contact between those is H–F at 2.17 Å. Between atoms other than H it is C–F at 2.96 Å.", "The formation energy is relative to N₂ molecules, H₂ molecules, ω-Zr (lower in r²SCAN+rVV10 than its usual form), graphite, O₂ molecules and F₂ molecules.", "The NH₄F in the mixture lies 11 meV per atom below a measured form, which is in space group P6_3mc (COD 2107259).", "No moments survive from a start with parallel spins.", "The band gap is indirect, from the zone-boundary point k = (0, 0, 0.5) to a point near k = (0.21, 0.3, −0.68). The least direct gap lies at the zone-boundary point k = (0, 0, 0.5). Here k is in the reciprocal axes of the conventional cell."]}, "run_times": {"relaxation_and_ground_state": ["The learned potential PET-MAD, first guess at the structure, which DFT may not use (58 atoms): 52 s on 4 vCPUs (AMD EPYC).", "r²SCAN+rVV10 single point, 2 runs (58 atoms, 3×3×3 k-mesh, spin-polarised): 9 to 18 s each on 16 vCPUs (AMD EPYC).", "r²SCAN+rVV10 relaxation, 5 runs (58 atoms): from 10 s (3×3×3 k-mesh, 2 steps) to 36 s (3×3×3 k-mesh, 15 steps) on 16 vCPUs (AMD EPYC), summing to 1.7 min.", "r²SCAN+rVV10 single point with band energies, 2 runs (58 atoms, 3×3×3 k-mesh): 24 s (bands at 68 k-points) and 29 s (bands at 108 k-points) on 16 vCPUs (AMD EPYC).", "Together these used 53 vCPU-minutes."]}}